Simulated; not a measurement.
{"film": "amorphous In–Ga–Zn oxide (In:Ga:Zn = 1:3:6)", "defect": "an oxygen vacancy", "series": "Oxygen vacancies in amorphous In–Ga–Zn oxide (In:Ga:Zn = 1:3:6), from site to site", "method": "Plane-wave PAW DFT in our DFT code, at the one k-point (¼, ¼, ¼) and at the film's own fixed lattice. r²SCAN found the structures, with the middle of a smooth cutoff at 330 eV in the searches and then at 540 eV. HSE06, DD-PBE0 and HISS are single points at those structures, at 510 eV. DD-PBE0 has 1/ε∞ = 0.288 of exact exchange, by the film's calculated ε∞, and HISS is a double range-separated hybrid. An even number of electrons was relaxed without spin, and then tested for a lower magnetic state in r²SCAN, but in the hybrids only at saddles with a narrow gap. \"HSE06, relaxed\" is no single point, but has each structure converged again in HSE06. At each charge DFT relaxed starting structures about the site, and for a full shell that stayed there a learned potential proposed more. The lowest form at the site was taken, which needn't be the lowest in the cell. Where hops were searched, it then settled, step by step, into any lower minimum that it reaches with its electrons kept, either over less than 0.2 eV or, if that minimum is no hop away, by a way no higher than its lowest hop. Values are for the settled form unless they say otherwise. A vacancy lies at that O site of the perfect film which is left over when all O are matched to those by the least movement, so it can move while trapped electrons stay on some of the same metals. An ionised one often settles at another site, and its main level then includes that move. Annealing, which wasn't done, would let an ionised one find lower sites and the glass close up further about it, and so raise its levels. A formation energy has the Fermi level at the conduction edge, counts O from ½O₂ and H from ½H₂ at rest, and has Kumagai and Oba's correction for a charge's images. A level (q/q′) is the Fermi level at which those charges tie. Levels are counted from the same method's conduction edge in the perfect cell, with its atoms at rest, so a negative one is in the gap and a positive one in the band. That edge is at Γ, from a 2×2×2 mesh. Electrons that spread over more than a quarter of the atoms are the band's, and give no value. Atoms' shares and charges, lengths and harmonic wavenumbers are r²SCAN's. A free energy adds the ideal gas and three modes for each atom that comes or goes, and no other change in the film's vibrations or edges. To see whether the glass itself had relaxed, each full shell's form was undone, with any missing O put back in the best of up to 25 holes. A form one hop away wasn't, and may include such a gain. It's the end of one of the lowest few hops, and others may end lower. In, Ga and Zn count as bonded to O within 2.65, 2.35 and 2.5 Å, and to H within 2.45, 2.2 and 2.25. A bond to O is broken or made if it passes that by 0.15 Å on both sides. Coordinates are in Å from the O, the vacant site, the H or the middle of two H.", "film's_making": "The film is modelled by 8 cubic, periodic and stoichiometric cells of 154 atoms, with no surface and no hydrogen of their own. A learned potential cooled each from a melt, at 10 K/ps from 1,900 to 700 K, at no pressure. r²SCAN relaxed the cells to zero pressure, though a cube keeps a shear stress of about 1 GPa, and aged them: it put a vacancy (neutral, and +2) or a proton at each O, or a hydride beside each metal atom, relaxed, undid that and relaxed again, and kept any form that was over 0.04 eV lower with no O–O or metal–metal bond. A wider search can still find lower ones. A sputtered or ALD film isn't made so, and its structure may differ.", "known_errors": "At 34 sites r²SCAN's search was repeated with twice the effort and another seed. Of their 60 forms, 49 kept their energy within 0.05 eV. Seven came out lower, by up to 0.4 eV (about 30% of r²SCAN's gap), and four higher, by up to 0.75. Forms in five compositions were relaxed again in cells eight times as large, in r²SCAN at the lower cutoff and with no new search. Some bare vacancies then gave their electrons to the band, and fell by 0.4 to 1.5 eV (30% of r²SCAN's gap or more), so the small cell can hold forms that a film wouldn't. They were all three neutral ones whose filled level lay within 0.3 eV of the conduction edge, three of 13 from there to 0.7, and seven of nine at +1 within 0.6, but none of 13 deeper forms. With electrons kept at the defect, 39 levels moved by 0.05 eV (root mean square; 4% of that gap), and 81 formation energies by 0.06, but 20 others, in which more than five atoms move over 0.5 Å, by 0.18 (15%). At the same structures, 16 r²SCAN levels differed in VASP by 0.04 eV, and 40 formation energies by 0.07 (root mean squares; 3 and 5% of the gap). From each method's conduction edge, 29 levels lay on average 0.57 eV higher in r²SCAN than in the RPA with G₀W₀'s edge, and 0.40 higher in HSE06 (19 and 14% of G₀W₀'s gap). DD-PBE0's and HISS's differed from the RPA's by 2 and 5% of it (root mean squares), though their gaps are 17% wider. Where the ionised vacancy barely stays at its site, how far it settles depends on the search. ", "lab_check": "We found no measured thermodynamic level or formation energy of this defect in an amorphous film, so those and their trends with composition are unchecked. In crystalline ZnO, each method makes the vacancy deep, with no stable +1 charge, as is observed. Its filled level's depth there was 32% (1.0 eV) less than its absorption peak's energy in HSE06, which misses our bar of 0.8 eV, and 9 to 11% less in DD-PBE0 and HISS. With no bar set, 53 neutral vacancies' filled levels in amorphous InGaZnO₄ were compared with the mean optical depths of states in two sorts of transistor, which were put down to vacancies only by comparison with DFT. On average HSE06's were 17 and 31% too shallow, DD-PBE0's 36 and 13% too deep, and HISS's within 15%. HSE06's gap of amorphous InGaZnO₄ is 21% under measured ones, and DD-PBE0's and HISS's are 8 to 9% over.", "cell": {"atoms": "In7 Ga21 Zn42 O84", "side_Å": 12.48, "film's_density_g/cm³": 5.44}, "site": "cell 8, site 110 (GaZn3), an O that was chosen at random, apart from its cell's others", "that_O_in_the_perfect_film": {"its_metals_(and_how_many_O_each_has)": "Ga at 1.86 Å (4 O), Zn at 2.02 Å (4 O), Zn at 2.03 Å (4 O), Zn at 2.11 Å (4 O)", "Bader_charge_e": -1.31, "electron's_potential_energy_over_the_mean_at_O_eV": -0.41, "atoms_within_3.5_Å_xyz": "O 0.00 0.00 0.00; Ga 1.10 0.67 -1.34; Zn 1.11 0.30 1.66; Zn -0.64 -1.92 0.24; Zn -1.99 0.60 0.32; O -2.19 -1.14 1.17; O 2.32 -0.66 -1.77; O 2.09 2.09 -0.70; O 2.86 -0.23 1.04; O 0.40 1.17 -2.95; O 1.00 2.12 2.25; Zn 2.71 -1.81 -0.33; O -2.49 1.73 -1.29; O -2.07 2.28 1.42; O -0.74 -3.04 -1.34; O 0.79 -0.58 3.31"}, "cell's_gap_eV": {"r²SCAN": 1.4, "HSE06": 2.58, "DD-PBE0": 3.66, "HISS": 3.5, "HSE06, relaxed": 2.62}, "calculated_static_permittivity_in_the_correction": 11.7, "charges": [{"charge": "+2", "starting_structures": "28, of which 9 went to another place or bonding", "has_settled_at_another_O_site": {"its_metals_(and_how_many_O_each_has)": "Zn at 1.98 Å (4 O), Zn at 2.00 Å (4 O), Zn at 2.07 Å (4 O), In at 2.15 Å (6 O)", "Bader_charge_e": -1.29, "electron's_potential_energy_over_the_mean_at_O_eV": 0.37}, "from_the_chosen_site_Å": 3.56, "film's_change": {"furthest_move": "O by 3.68 Å", "move_over_0.5_Å": "7 O and 1 Zn", "bonds_broken": "1 In–O and 5 Zn–O", "bonds_made": "2 Ga–O and 8 Zn–O"}, "atoms_within_3.5_Å_xyz": "O 1.46 0.13 -1.52; Zn -0.20 1.23 -1.79; Zn -0.50 -1.90 1.02; Zn 2.12 -0.80 0.14; In -1.14 1.44 1.49; O -2.03 -0.42 1.23; O 0.64 -2.36 -0.64; O -1.72 1.75 -0.63; O 1.21 -1.33 1.88; O 0.84 2.32 1.43; Zn -2.99 0.22 -0.49; In 0.49 -1.67 -2.54; Zn 1.78 0.83 2.43; O -0.72 0.02 -3.24; O 3.21 0.54 1.08; O -2.71 -1.44 -1.60; O -0.04 0.90 3.35", "formation_energy_eV": {"r²SCAN": 2.8, "HSE06": 3.1, "DD-PBE0": 4.06, "HISS": 4.18, "HSE06, relaxed": 3.13}, "of_which_the_images'_correction_in_r²SCAN_eV": 0.5, "formation_energy_at_the_chosen_site,_before_it_settles_eV": {"r²SCAN": 5.06, "HSE06": 5.48, "DD-PBE0": 6.47, "HISS": 6.66, "HSE06, relaxed": 5.47}}, {"charge": "+1", "starting_structures": "6", "trapped_electrons": {"of_the_highest_filled_level": "Ga with 3 O has 26% (and gains 0.50 e), Zn with 3 O has 14% (and gains 0.17 e)", "closest_of_those_metals": "Ga–Zn at 3.20 Å, against 3.50 in the perfect film"}, "film's_change": {"furthest_move": "O by 1.31 Å", "move_over_0.5_Å": "6 O and 2 Zn", "bonds_broken": "1 In–O and 1 Zn–O", "bonds_made": "1 Ga–O and 5 Zn–O"}, "trapped_electrons'_Kohn–Sham_level_eV": {"r²SCAN": -1.09, "HSE06": -1.8, "DD-PBE0": -2.78, "HISS": -2.43, "HSE06, relaxed": -1.76}, "formation_energy_eV": {"r²SCAN": 4.71, "HSE06": 4.87, "DD-PBE0": 5.41, "HISS": 5.7, "HSE06, relaxed": 4.88}, "of_which_the_images'_correction_in_r²SCAN_eV": 0.11}, {"charge": "0", "starting_structures": "35", "trapped_electrons": {"of_the_highest_filled_level": "Ga with 3 O has 19% (and gains 0.70 e), Zn with 3 O has 17% (and gains 0.43 e)", "closest_of_those_metals": "Ga–Zn at 2.56 Å, against 3.50 in the perfect film"}, "film's_change": {"furthest_move": "O by 1.31 Å", "move_over_0.5_Å": "6 O and 2 Zn", "bonds_broken": "1 In–O and 1 Zn–O", "bonds_made": "1 Ga–O and 2 Zn–O"}, "atoms_within_3.5_Å_xyz": "Zn -0.45 -1.34 -0.07; Ga 0.89 0.54 -1.16; Zn 1.25 -0.11 2.01; Zn -2.50 0.53 0.22; O 0.39 -1.91 1.73; O -2.16 -1.17 1.03; O 0.88 1.77 2.12; O 1.93 2.07 -0.69; O 2.32 -0.58 -1.78; O 2.90 -0.31 1.00; O 0.32 1.18 -2.84; Zn 2.74 -1.81 -0.40; O -0.75 -2.96 -1.30; Ga -0.52 2.82 1.71; O -2.25 2.12 1.44; O -2.62 1.81 -1.32", "trapped_electrons'_Kohn–Sham_level_eV": {"r²SCAN": -0.97, "HSE06": -1.68, "DD-PBE0": -2.64, "HISS": -2.25, "HSE06, relaxed": -1.71}, "formation_energy_eV": {"r²SCAN": 4.02, "HSE06": 3.86, "DD-PBE0": 3.95, "HISS": 4.33, "HSE06, relaxed": 3.84}}], "level_(+2/0)_from_the_conduction_edge_eV": {"r²SCAN": 0.61, "HSE06": 0.38, "DD-PBE0": -0.05, "HISS": 0.08, "HSE06, relaxed": 0.36}, "stable_charge_at_the_conduction_edge,_before_any_hop": {"r²SCAN": "+2", "HSE06": "+2", "DD-PBE0": "0", "HISS": "+2", "HSE06, relaxed": "+2"}, "those_methods_agree_on_it": false, "levels_with_every_charge_at_the_chosen_site_eV": {"(+2/0)": {"r²SCAN": -0.52, "HSE06": -0.81, "DD-PBE0": -1.26, "HISS": -1.17, "HSE06, relaxed": -0.81}, "(+2/+1)": {"r²SCAN": -0.35, "HSE06": -0.61, "DD-PBE0": -1.06, "HISS": -0.96, "HSE06, relaxed": -0.59}, "(+1/0)": {"r²SCAN": -0.69, "HSE06": -1.01, "DD-PBE0": -1.46, "HISS": -1.37, "HSE06, relaxed": -1.04}}, "correlation_energy_U_there,_the_second_electron's_level_less_the_first's_eV": {"r²SCAN": -0.35, "HSE06": -0.4, "DD-PBE0": -0.4, "HISS": -0.41, "HSE06, relaxed": -0.44}, "notes": ["At charge +2, the film doesn't go back once the defect is undone, but in r²SCAN stays 0.08 eV over where it began.", "At charge 0, the film doesn't go back once the defect is undone, but in r²SCAN stays 0.06 eV over where it began."], "note_on_the_runs": "A run of rough relaxations has up to four, with the time of all and the steps of the longest.", "run_times": ["rough r²SCAN relaxations of a search, in our DFT code, 32 runs (153 to 154 atoms): 33 to 544 s each on 8 vCPUs (AMD EPYC, Intel Xeon).", "relaxations with a learned potential, and not DFT, 2 runs (153 atoms): 4 s each on one shared H100.", "rough r²SCAN relaxations of a search, in our DFT code, 13 runs (153 to 154 atoms): 105 to 1,004 s each on 4 vCPUs (AMD EPYC, Intel Xeon).", "r²SCAN relaxation and single point, in our DFT code, 6 runs (153 to 154 atoms): 131 to 445 s each on 8 vCPUs (AMD EPYC, Intel Xeon).", "single points in HSE06, DD-PBE0, HISS, with the search for lower states, in our DFT code, 2 runs (153 atoms): 707 to 1,379 s each on 16 vCPUs (AMD EPYC, Intel Xeon).", "HSE06 relaxation and single point, in our DFT code (153 atoms): 381 s on 16 vCPUs (Intel Xeon).", "single points in HSE06, DD-PBE0, HISS, with the search for lower states, in our DFT code, 2 runs (153 atoms): 40 to 128 s each on one H100.", "HSE06 relaxation and single point, in our DFT code, 3 runs (153 atoms): 21 to 95 s each on one H100.", "the molecule O₂ in each method, in our DFT code (2 atoms): 270 s on 8 vCPUs (AMD EPYC).", "r²SCAN force constants by finite differences, in our DFT code (154 atoms): 325 s on 8 vCPUs (Intel Xeon).", "r²SCAN relaxation and single point, in our DFT code (154 atoms): 11 s on one H200.", "single points in HSE06, DD-PBE0, HISS, with the search for lower states, in our DFT code (154 atoms): 34 s on one H200.", "HSE06 relaxation and single point, in our DFT code (154 atoms): 21 s on one H200.", "single points in r²SCAN, HSE06, DD-PBE0, HISS, with the search for lower states, in our DFT code (154 atoms): 93 s on one H200.", "single points in HSE06, with the search for lower states, in our DFT code (154 atoms): 31 s on one H200."]}